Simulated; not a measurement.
{"material": "amorphous SiO₂/largely crystalline HfO₂ with an oxide layer of 50% Ce and 50% Gd, at 10.9×10¹⁴ cations/cm²", "family": "thinner and thicker dipole layers between amorphous silica and largely crystalline hafnia", "design": {"dopant": "Ce", "codopant": "Gd", "share": 50, "cations": 12}, "added_cations_1e14_per_cm2": {"Ce": 5.44, "Gd": 5.44}, "method": "Learned potentials made this structure. NEP89 quenched the two films, and PET-MAD relaxed them, and then, with every mass set to 25 u, melted the middle of the stack at 5000 K, held it at 3200 K for 4.5 ps, cooled it to 1400 K in 9 ps and then to 100 K, and relaxed it. r²SCAN in VASP at 420 eV (PAW, Γ point, dipole correction) then relaxed it for up to 12 steps, towards 0.12 eV/Å. Atoms tagged 0 stayed where the potentials put them, and those tagged 2 moved as one body. A threshold shift is the vacuum step of a blank, which is the same stack with a layer of HfO₂, less this stack's. The learned potential is poor for open 4f shells, so it melted Y in place of Gd, and only the DFT relaxation tells the two apart. There Gd is trivalent, with its 4f electrons held in the core, so their levels are left out of the gap. Our DFT code has no PAW file of Eu, Gd or Yb with 4f in the core, so VASP calculated these cells. The undoped ones are our DFT code's. The blank's layer has as many cations as this one. What HSE06 adds to the blank is taken from a blank with eight. No cell was tested for whether bonds still join the silica to the hafnia.", "check_against_measurements": "At this dose the method failed its check. With La, Al and Y, mean shifts from the blank were 0.37 V off, where predicting no shift gives 0.29, though the three came out in the measured order. From the stack with no layer, which wasn't the check's zero, they were 0.20 V off. The measured values were interpolated or scaled from other doses, and the other elements and quantities are unchecked at this one. No measured shift was compared for Ce. Measured with Gd alone, in other stacks: about −0.35 V from a cap of unknown dose, though +0.11 V without the gate's silicon overlayer (Caraveo-Frescas et al., Applied Physics Letters, 2012).", "limits": "There is no silicon channel, gate metal or fixed charge, and the layer was put at the interface by hand. The potentials have no explicit long-range electrostatics. PET-MAD's energies favour large dipoles more than r²SCAN's do, so it probably exaggerates differences between layers. The slab's free faces can set its gap. The melt's height is fixed by an assumed volume for each oxide, which the added thickness mostly repeats.", "note": "This is one small glass. Its step scatters from glass to glass by 0.6 to 1.2 V, depending on the layer, so only the mean of many is a prediction. A state's shares are of its weight inside VASP's PAW spheres, and another division would give other shares.", "zero_of_the_shifts": "The blank only adds HfO₂ to HfO₂, which should shift nothing, yet its vacuum step lies 0.41 ± 0.05 V from that of the stack with no layer, for an unknown cause. So the zero of these shifts is unsure by about that much, and those from the blank were mostly more negative than the measured ones.", "threshold_shift_of_all_cells_V": {"mean": -0.702, "standard_error": 0.07, "cells": 125, "mean_from_the_stack_with_no_layer": -0.285}, "r2SCAN": {"vacuum_step_hafnia_less_silica_eV": -1.206, "slab_gap_eV": 1.554, "highest_filled_state_shares": {"O": 0.9, "Si": 0.0, "Hf": 0.01, "Gd": 0.03, "Ce": 0.05}, "lowest_empty_state_shares": {"O": 0.02, "Si": 0.0, "Hf": 0.01, "Gd": 0.0, "Ce": 0.98}, "threshold_shift_V": -0.358, "largest_force_left_eV_per_angstrom": 0.365, "dopants": {"Ce": {"effective_coordination_number": 5.33, "oxygen_bond_angstrom": 2.254, "share_of_its_oxygens_on_Si": 0.33, "share_of_its_oxygens_on_Hf": 0.64}, "Gd": {"effective_coordination_number": 5.96, "oxygen_bond_angstrom": 2.318, "share_of_its_oxygens_on_Si": 0.37, "share_of_its_oxygens_on_Hf": 0.53}}, "Si_O_Si_bridges": 38, "oxygens_on_one_Si": 20, "O_O_bonds": 0}, "structure_from_the_learned_potentials": {"cell_angstrom": [10.5, 10.5, 31.0], "elements": "O O O O O O Si O O O O O Si Si O O Si O O Si O O Si Si O O O Si O Si Si O O O O O Si O O O Si O O Si Si Si O Si Si Si Si Si O O Si Si O O O O O Si O O Si O O O O O O O Hf O Hf Hf O Hf Hf Hf O Hf O O O O O O O Hf Hf O Hf Hf O O O O Hf O O O Hf O O O O Hf O O O O O Hf O O O Hf Hf Hf O Hf O O O Hf Hf O O O O O O O O O O Hf Hf O O O Hf O O O Gd Gd Ce O Ce O Ce O O O O O O Gd O O O O Ce O Gd Gd O Ce O O O Gd O Ce O", "tags": "110111010000111101000011111101010110011010100010111110011111100110000001211121212222122121212111212211212112111221112111122221221122122221211122111111111111111111111111111111111", "positions_angstrom": [[6.044, 10.172, 11.284], [7.51, 1.742, 11.96], [5.738, 10.232, 6.38], [4.091, 6.394, 13.536], [0.234, 0.519, 20.357], [4.504, 2.317, 10.273], [6.43, 6.566, 7.609], [1.913, 6.77, 12.167], [1.25, 0.537, 7.494], [0.655, 1.933, 5.373], [3.642, 8.702, 6.819], [6.142, 5.999, 9.13], [10.388, 2.454, 17.548], [4.908, 6.516, 10.11], [10.063, 1.291, 9.143], [7.374, 8.712, 16.322], [0.728, 7.141, 8.01], [2.128, 1.665, 9.672], [9.621, 7.134, 5.463], [8.644, 1.46, 8.348], [10.139, 5.967, 7.767], [3.02, 0.403, 5.701], [2.514, 6.644, 13.695], [7.72, 7.527, 15.225], [8.056, 6.957, 11.852], [6.748, 8.194, 20.592], [10.215, 5.625, 11.331], [6.285, 1.091, 18.437], [0.461, 9.756, 5.268], [4.692, 9.287, 11.556], [0.999, 1.764, 8.53], [4.288, 5.108, 10.619], [2.16, 6.698, 7.357], [0.951, 7.27, 9.629], [7.874, 4.327, 11.021], [4.944, 6.432, 6.894], [1.363, 0.512, 5.877], [7.863, 2.389, 9.406], [2.298, 7.97, 14.638], [7.773, 0.113, 8.122], [3.678, 1.017, 9.713], [8.379, 9.39, 5.951], [9.755, 2.622, 11.643], [7.14, 9.61, 7.008], [4.124, 10.233, 6.758], [3.674, 7.267, 7.529], [9.295, 1.322, 17.843], [10.28, 2.947, 6.358], [0.639, 6.972, 11.199], [8.683, 5.448, 11.866], [8.867, 8.19, 12.587], [4.24, 3.62, 11.335], [6.534, 0.437, 13.902], [0.056, 8.493, 7.414], [9.87, 8.713, 5.961], [8.31, 2.754, 10.919], [9.058, 7.78, 14.206], [10.312, 8.204, 11.863], [2.727, 3.369, 11.9], [8.634, 4.902, 13.404], [7.982, 6.104, 15.985], [9.252, 5.818, 6.411], [8.962, 2.128, 6.896], [5.115, 7.726, 11.181], [7.042, 0.212, 12.411], [9.746, 4.379, 5.767], [3.961, 7.389, 9.124], [6.796, 8.162, 7.672], [7.65, 5.815, 6.816], [4.055, 0.388, 8.251], [0.745, 3.134, 7.673], [3.61, 10.2, 10.667], [5.216, 6.775, 24.202], [10.396, 5.633, 19.254], [1.73, 4.788, 19.004], [6.894, 8.215, 18.527], [5.215, 2.891, 25.675], [6.767, 9.68, 21.966], [3.465, 4.187, 25.305], [8.498, 0.064, 16.532], [1.716, 2.891, 25.678], [6.967, 9.438, 25.303], [10.466, 0.408, 23.917], [6.965, 2.937, 23.721], [6.351, 6.153, 19.003], [5.218, 8.143, 25.673], [5.215, 0.083, 25.727], [1.948, 6.623, 22.098], [3.463, 2.936, 23.72], [2.212, 3.412, 15.455], [3.466, 9.437, 25.303], [8.855, 2.216, 21.849], [6.963, 4.187, 25.305], [3.581, 4.45, 21.709], [6.505, 1.163, 16.833], [2.05, 9.523, 22.078], [3.466, 0.409, 23.913], [4.686, 0.822, 18.784], [8.713, 6.773, 24.203], [10.469, 8.187, 23.717], [3.692, 2.698, 20.835], [5.909, 1.193, 21.813], [10.466, 9.435, 25.304], [1.684, 1.635, 22.166], [3.467, 5.66, 23.916], [3.979, 10.231, 15.944], [5.676, 4.323, 21.631], [1.715, 6.773, 24.201], [1.368, 4.208, 21.128], [6.794, 2.339, 19.326], [4.962, 8.176, 17.698], [8.716, 8.142, 25.674], [8.715, 0.084, 25.732], [6.714, 6.092, 21.054], [6.805, 3.226, 14.879], [3.561, 5.198, 19.927], [10.466, 2.935, 23.723], [7.049, 2.861, 21.226], [0.218, 2.366, 21.052], [3.355, 8.071, 21.566], [8.666, 7.462, 18.451], [5.217, 1.524, 24.202], [3.467, 8.186, 23.718], [1.715, 5.333, 25.728], [5.215, 5.333, 25.73], [0.082, 9.617, 21.699], [1.715, 1.523, 24.205], [8.717, 2.892, 25.678], [4.762, 9.482, 22.035], [4.921, 6.678, 22.038], [8.712, 5.333, 25.731], [6.964, 5.659, 23.915], [0.084, 8.074, 20.496], [6.969, 8.188, 23.717], [1.715, 8.141, 25.672], [6.968, 0.411, 23.915], [1.716, 0.082, 25.73], [3.748, 9.733, 17.912], [10.464, 4.187, 25.307], [3.38, 9.13, 19.859], [6.536, 7.424, 14.166], [8.062, 4.621, 20.474], [8.717, 1.524, 24.206], [10.463, 5.659, 23.917], [1.882, 5.357, 14.517], [0.074, 6.377, 16.68], [8.501, 5.3, 18.133], [4.631, 8.274, 14.85], [1.362, 10.262, 15.357], [9.242, 0.913, 15.017], [3.548, 0.696, 21.128], [2.587, 4.225, 17.332], [5.683, 4.964, 14.337], [7.117, 10.21, 18.799], [8.447, 6.681, 22.115], [0.822, 0.142, 13.321], [1.14, 1.962, 16.616], [10.092, 9.358, 16.491], [9.671, 3.785, 16.874], [5.099, 1.573, 15.034], [5.039, 6.13, 15.97], [4.179, 3.555, 15.266], [5.284, 3.624, 12.547], [2.634, 1.679, 14.415], [1.302, 1.964, 12.53], [4.238, 9.37, 13.063], [8.616, 2.59, 13.921], [0.402, 7.992, 18.169], [0.375, 3.289, 14.245], [10.139, 5.479, 15.052], [8.673, 9.958, 22.154], [8.285, 9.666, 12.421], [2.206, 6.699, 18.426], [4.256, 6.03, 17.891], [1.868, 9.579, 17.495], [10.341, 6.059, 21.331], [0.485, 2.955, 19.025]]}, "structure_after_r2SCAN": {"cell_angstrom": [10.5, 10.5, 31.0], "elements": "O O O O O O Si O O O O O Si Si O O Si O O Si O O Si Si O O O Si O Si Si O O O O O Si O O O Si O O Si Si Si O Si Si Si Si Si O O Si Si O O O O O Si O O Si O O O O O O O Hf O Hf Hf O Hf Hf Hf O Hf O O O O O O O Hf Hf O Hf Hf O O O O Hf O O O Hf O O O O Hf O O O O O Hf O O O Hf Hf Hf O Hf O O O Hf Hf O O O O O O O O O O Hf Hf O O O Hf O O O Gd Gd Ce O Ce O Ce O O O O O O Gd O O O O Ce O Gd Gd O Ce O O O Gd O Ce O", "tags": "110111010000111101000011111101010110011010100010111110011111100110000001211121212222122121212111212211212112111221112111122221221122122221211122111111111111111111111111111111111", "positions_angstrom": [[6.092, 10.304, 11.248], [7.482, 1.913, 11.799], [5.738, 10.232, 6.38], [4.051, 6.582, 13.515], [0.018, 0.921, 20.242], [4.491, 2.356, 10.244], [6.43, 6.566, 7.609], [1.87, 6.819, 12.149], [1.25, 0.537, 7.494], [0.655, 1.933, 5.373], [3.642, 8.702, 6.819], [6.142, 5.999, 9.13], [10.233, 2.688, 17.4], [4.949, 6.575, 10.139], [10.058, 1.288, 9.153], [7.283, 8.963, 16.134], [0.728, 7.141, 8.01], [2.127, 1.671, 9.663], [9.621, 7.134, 5.463], [8.644, 1.46, 8.348], [10.139, 5.967, 7.767], [3.02, 0.403, 5.701], [2.475, 6.817, 13.673], [7.629, 7.746, 15.075], [8.009, 7.158, 11.686], [6.627, 8.451, 20.519], [10.139, 5.731, 11.342], [6.137, 1.39, 18.467], [0.461, 9.756, 5.268], [4.755, 9.406, 11.553], [0.999, 1.764, 8.53], [4.48, 5.162, 10.787], [2.16, 6.698, 7.357], [0.963, 7.282, 9.614], [7.774, 4.509, 10.883], [4.944, 6.432, 6.894], [1.363, 0.512, 5.877], [7.858, 2.507, 9.281], [2.247, 8.19, 14.532], [7.773, 0.113, 8.122], [3.677, 1.04, 9.699], [8.379, 9.39, 5.951], [9.7, 2.874, 11.487], [7.14, 9.61, 7.008], [4.124, 10.233, 6.758], [3.674, 7.267, 7.529], [9.182, 1.479, 17.602], [10.28, 2.947, 6.358], [0.618, 7.037, 11.171], [8.566, 5.621, 11.765], [8.854, 8.355, 12.45], [4.225, 3.622, 11.342], [6.795, 0.722, 13.873], [0.056, 8.493, 7.414], [9.87, 8.713, 5.961], [8.255, 2.95, 10.776], [8.982, 7.956, 14.07], [10.318, 8.308, 11.78], [2.645, 3.557, 11.696], [8.389, 5.102, 13.3], [7.826, 6.302, 15.807], [9.252, 5.818, 6.411], [8.962, 2.128, 6.896], [5.128, 7.84, 11.169], [7.114, 0.391, 12.329], [9.746, 4.379, 5.767], [3.961, 7.389, 9.124], [6.796, 8.162, 7.672], [7.65, 5.815, 6.816], [4.055, 0.388, 8.251], [0.745, 3.134, 7.673], [3.635, 10.234, 10.658], [5.065, 7.204, 23.985], [10.244, 5.977, 19.109], [1.567, 5.104, 18.868], [6.707, 8.555, 18.497], [5.064, 3.32, 25.458], [6.632, 10.217, 21.514], [3.314, 4.616, 25.088], [8.43, 0.31, 16.176], [1.565, 3.321, 25.461], [6.816, 9.868, 25.086], [10.315, 0.838, 23.7], [6.814, 3.367, 23.504], [6.207, 6.555, 18.917], [5.067, 8.573, 25.456], [5.064, 0.513, 25.51], [1.813, 7.03, 21.914], [3.313, 3.366, 23.504], [2.15, 3.66, 15.413], [3.315, 9.867, 25.086], [8.639, 2.533, 21.72], [6.812, 4.617, 25.088], [3.421, 4.871, 21.588], [6.513, 1.106, 16.909], [1.907, 9.935, 21.86], [3.315, 0.839, 23.696], [4.485, 1.262, 18.625], [8.563, 7.203, 23.986], [10.318, 8.617, 23.5], [3.453, 3.149, 20.63], [5.638, 1.718, 21.672], [10.315, 9.864, 25.087], [1.521, 2.05, 21.97], [3.316, 6.089, 23.699], [3.844, 10.562, 15.781], [5.478, 4.719, 21.503], [1.564, 7.203, 23.984], [1.147, 4.591, 20.974], [6.668, 2.733, 19.199], [4.845, 8.576, 17.527], [8.565, 8.572, 25.457], [8.564, 0.514, 25.515], [6.58, 6.47, 20.994], [6.726, 3.395, 14.928], [3.338, 5.63, 19.831], [10.316, 3.364, 23.506], [6.874, 3.3, 21.108], [0.004, 2.748, 20.922], [3.234, 8.491, 21.375], [8.476, 7.864, 18.315], [5.066, 1.954, 23.986], [3.316, 8.616, 23.502], [1.564, 5.762, 25.511], [5.064, 5.763, 25.513], [-0.091, 9.992, 21.551], [1.565, 1.953, 23.988], [8.566, 3.322, 25.461], [4.668, 9.886, 21.795], [4.745, 7.066, 21.854], [8.561, 5.763, 25.514], [6.813, 6.089, 23.698], [-0.044, 8.457, 20.341], [6.818, 8.618, 23.501], [1.564, 8.571, 25.455], [6.817, 0.841, 23.698], [1.566, 0.512, 25.514], [3.619, 10.145, 17.741], [10.314, 4.617, 25.09], [3.248, 9.503, 19.658], [6.453, 7.644, 14.004], [7.904, 4.992, 20.394], [8.567, 1.954, 23.989], [10.312, 6.089, 23.7], [1.831, 5.572, 14.543], [-0.206, 6.601, 16.598], [8.367, 5.632, 17.965], [4.588, 8.489, 14.888], [1.258, 10.501, 15.174], [9.443, 1.179, 14.815], [3.382, 1.13, 20.963], [2.476, 4.481, 17.265], [5.658, 5.167, 14.325], [6.703, 10.568, 19.352], [8.352, 7.055, 21.942], [0.897, 0.296, 13.106], [1.051, 2.25, 16.532], [9.974, 9.58, 16.261], [9.5, 3.997, 16.697], [4.918, 1.804, 14.648], [5.04, 6.376, 15.918], [4.112, 3.781, 15.262], [5.106, 3.377, 12.663], [2.511, 1.988, 14.27], [1.188, 2.224, 12.416], [4.389, 9.663, 13.077], [8.458, 2.783, 13.808], [0.26, 8.305, 18.015], [0.263, 3.604, 14.136], [10.026, 5.631, 14.926], [8.501, 10.254, 21.992], [8.363, 9.863, 12.28], [2.033, 6.972, 18.202], [4.123, 6.35, 17.814], [1.752, 9.905, 17.32], [10.228, 6.443, 21.167], [0.241, 3.282, 18.886]]}, "run_times": ["melt and quench of 2 cells with the learned potential PET-MAD, 64 runs (177 atoms): 2,506 to 5,642 s each on 4 vCPUs (AMD EPYC, Intel Xeon).", "r²SCAN relaxation in VASP, 128 runs (177 atoms): 2,319 to 20,330 s each on 16 vCPUs (AMD EPYC, Intel Xeon).", "HSE06 single point in VASP, 4 runs (177 atoms): 1,984 to 5,320 s each on 16 vCPUs (AMD EPYC)."]}